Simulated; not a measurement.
{"formula": "Mg9V10O24", "space_group": "P-1", "property": "surface energy and band edges", "of": {"face": "(1 1 -2)", "terminations": ["O, with V2O3 (out of MgV5O10) at 0.22 Å, Mg at 1.05 Å, half a plane of Mg at 1.27 Å and Mg2V5O12 at 2.32 Å beneath it as cut", "half a plane of Mg, with O at 0.76 Å, MgV3O7 (out of MgV5O10) at 0.98 Å, Mg at 1.81 Å, 2 Mg at 1.99 Å and Mg2V5O12 at 3.08 Å beneath it as cut"]}, "method": {"name": "r²SCAN+U (U = 1 eV on V) on a slab", "program": "dft"}, "notes": ["The cut isn't flat, but goes round some atoms.", "The cut breaks 9.2 V–O (1.96 to 2.07 Å) and 8.3 Mg–O (1.97 to 2.11 Å) bonds per nm², for the two new faces together.", "The slab's two sides differ, so its energy and stress are their means, and any pair of numbers is in the order of the terminations.", "With a U, the d or f electrons at a face may have several states, and no other was sought.", "The slab is bare and stoichiometric. A learned potential (PET-OMat) chose its cut.", "The remaining notes are on the crystal's structure and ground state.", "In our tests on oxides, the gap in r²SCAN with a U missed measured ones by 0.5 eV on average, and was about as often too wide as too narrow.", "r²SCAN+U can choose the wrong magnetic order, or give one to a crystal that really has none.", "With a U, an order of the d orbitals can distort a crystal far more than it really does."], "caution": "Some of these results are doubtful; see the notes after them.", "values": {"mean_surface_energy_J_per_m2": null, "ionisation_energy_eV": null, "electron_affinity_eV": null}, "structure": {"cell": {"a": 5.892, "b": 5.907, "c": 15.024, "alpha": 89.11, "beta": 89.5, "gamma": 60.28}, "sites": [["Mg", "1a", 0, 0, 0], ["Mg", "1c", 0, 0.5, 0], ["Mg", "1d", 0.5, 0, 0], ["Mg", "2i", 0.1678, 0.6664, 0.5418], ["Mg", "2i", 0.1722, 0.6604, 0.7995], ["Mg", "2i", 0.4927, 0.0019, 0.8464], ["V", "1e", 0.5, 0.5, 0], ["V", "1f", 0.5, 0, 0.5], ["V", "2i", 0.1607, 0.6729, 0.1647], ["V", "2i", 0.1672, 0.1667, 0.6627], ["V", "2i", 0.3234, 0.835, 0.3376], ["V", "2i", 0.3262, 0.3466, 0.3373], ["O", "2i", 0.0019, 0.4702, 0.7473], ["O", "2i", 0.0085, 0.9808, 0.2569], ["O", "2i", 0.1604, 0.1708, 0.9158], ["O", "2i", 0.1714, 0.6626, 0.4107], ["O", "2i", 0.1777, 0.6641, 0.9301], ["O", "2i", 0.1929, 0.1593, 0.4179], ["O", "2i", 0.3342, 0.8313, 0.0842], ["O", "2i", 0.3382, 0.3307, 0.0798], ["O", "2i", 0.3394, 0.8537, 0.5844], ["O", "2i", 0.3498, 0.3097, 0.5879], ["O", "2i", 0.4641, 0.5144, 0.252], ["O", "2i", 0.4829, 0.0134, 0.2747]], "relaxed_in": "r²SCAN+U (U = 1 eV on V)", "starting_structure": "a calculated one from the Materials Project", "slab": {"atoms": 215, "thickness_A": 21.0, "surface_cell": {"a": 5.92, "b": 18.28, "gamma": 90.4}}}, "ground_state": {"method": "r²SCAN+U", "program": "dft", "energy_above_hull_meV_per_atom": 87, "magnetic_order": "ferrimagnetic"}, "notes_on_the_results": {"notes": ["As cut, the slab has an electric field inside, from a polar cut or from charge that passes between its sides, and it wasn't relaxed. Another termination of this face needn't have one. Such a field tilts a slab's levels, and makes its energy depend on its thickness. So its figures are unreliable, and none is given as a value.", "The remaining notes are on the crystal's structure and ground state.", "The crystal's relaxation began in space group C2/m with 43 atoms in the primitive cell, and didn't keep that symmetry.", "Against the structure on which the magnetic orders were first compared, the lowest one's relaxation strains the crystal by up to 1.2% and shifts atoms by up to 0.08 Å."], "on_the_method": {"known_error": "None applies, since it gives no value."}}, "run_times": {"this_property": ["The learned potential PET-OMat, first guess at the structure, which DFT may not use (43 atoms): 16 s on 4 vCPUs (AMD EPYC).", "The learned potential PET-OMat, screening and relaxations of candidate slabs, 8 runs: from 8 s (at most 96 atoms) to 16 min (at most 200 atoms, 15 faces) on 16 vCPUs, summing to 33 min.", "r²SCAN+U single point, 11 runs (215 atoms, spin-polarised, cell with vacuum): from 28 min (10 k-points) to 2.0 h (30 k-points) on 32 vCPUs, summing to 10 h.", "r²SCAN+U single point, 15 runs (spin-polarised): from 32 s (43 atoms, 70 k-points) to 70 min (215 atoms, 10 k-points, cell with vacuum) on 16 vCPUs, summing to 4.0 h.", "r²SCAN+U relaxation in a fixed cell, 8 runs (spin-polarised): from 5.3 min (43 atoms, 70 k-points, 6 steps) to 46 min (129 atoms, 14 k-points, cell with vacuum, 9 steps) on 16 vCPUs (Intel Xeon), summing to 3.2 h.", "r²SCAN+U relaxation in a fixed cell, 2 runs (215 atoms, spin-polarised, cell with vacuum): 59 min (8 k-points, 14 steps) and 2.4 h (14 k-points, 17 steps) on 32 vCPUs (Intel Xeon).", "r²SCAN+U single point with band energies (215 atoms, 30 k-points, bands at 14 k-points, spin-polarised, cell with vacuum): 42 min on 32 vCPUs (Intel Xeon).", "r²SCAN+U single point with band energies, 3 runs (spin-polarised): from 23 s (43 atoms, 24 k-points, bands at 1 k-point) to 37 min (215 atoms, 10 k-points, bands at 14 k-points, cell with vacuum) on 16 vCPUs, summing to 38 min.", "HSE06 single point with band energies (43 atoms, 24 k-points, bands at 2 k-points, spin-polarised): 3.7 min on 32 vCPUs (Intel Xeon).", "Together these used 589 vCPU-hours.", "These runs were for 7 cuts of its faces together."]}}